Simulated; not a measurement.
{"formula": "C8H9Cl2NO4", "space_group": "P-1", "property": "spin–orbit splittings at the band edges", "method": {"name": "r²SCAN with spin–orbit coupling", "program": "dft", "known_error": "In our tests on 11 semiconductors with no atom heavier than tellurium, r²SCAN's split-off energies were typically 5% under the measured ones (in Carrier and Wei, arXiv:cond-mat/0403409), while its gaps are usually too narrow, and its spin splittings have had only one test against measurement (Sakano et al., arXiv:1205.3005)."}, "notes": ["The bands, and so the gap, were made self-consistent with spin–orbit coupling, with no atom moved.", "The crystal has an inversion, which with time reversal keeps every level twofold, so no band's spins are split.", "Coordinates of k are in the reciprocal axes of the conventional cell."], "caution": "The crystal's structure or ground state is in some doubt; see the notes after the results.", "structure": {"cell": {"a": 6.882, "b": 7.011, "c": 10.304, "alpha": 99.49, "beta": 95.47, "gamma": 89.68}, "sites": [["C", "2i", 0.0163, 0.2522, 0.0357], ["C", "2i", 0.0168, 0.2943, 0.7617], ["C", "2i", 0.1529, 0.8063, 0.0485], ["C", "2i", 0.1551, 0.7813, 0.1951], ["C", "2i", 0.174, 0.3523, 0.8496], ["C", "2i", 0.1785, 0.3351, 0.9934], ["C", "2i", 0.3901, 0.7929, 0.6387], ["C", "2i", 0.4456, 0.249, 0.4491], ["H", "2i", 0.2994, 0.6651, 0.6359], ["H", "2i", 0.2969, 0.9086, 0.6103], ["H", "2i", 0.3518, 0.1218, 0.4415], ["H", "2i", 0.366, 0.8741, 0.8454], ["H", "2i", 0.356, 0.3678, 0.4214], ["H", "2i", 0.4292, 0.4562, 0.8915], ["H", "2i", 0.4354, 0.2442, 0.1888], ["H", "2i", 0.4521, 0.0153, 0.2115], ["H", "2i", 0.495, 0.7113, 0.4482], ["O", "2i", 0.3032, 0.83, 0.2685], ["O", "2i", 0.3022, 0.8768, 0.0162], ["O", "2i", 0.3296, 0.3981, 0.0648], ["O", "2i", 0.3316, 0.4267, 0.8143], ["N", "2i", 0.4702, 0.8562, 0.7785], ["Cl", "2i", 0.0246, 0.2217, 0.1995], ["Cl", "2i", 0.0167, 0.314, 0.5975]], "relaxed_in": "r²SCAN+rVV10", "starting_structure": "a measured one from the Crystallography Open Database"}, "values": {"r²SCAN_gap_without_the_coupling_eV": 1.53, "r²SCAN_gap_with_the_coupling_eV": 1.53, "valence_top_at": "near k = (0, 0.5, −0.17)", "conduction_bottom_at": "zone-boundary point k = (0, 0.5, −0.5)", "valence_spin_splitting_meV": 0, "valence_spin_splitting_coefficient_α_eV_Å": 0, "conduction_spin_splitting_meV": 0, "conduction_spin_splitting_coefficient_α_eV_Å": 0}, "ground_state": {"method": "r²SCAN+rVV10", "program": "dft", "energy_above_hull_meV_per_atom": 258, "magnetic_order": "none"}, "notes_on_the_results": {"notes": ["Without the coupling, neither edge is a threefold level that lies clear of the other bands, so no split-off energy is given.", "The remaining notes are on the crystal's structure and ground state.", "Its volume ends 7% smaller than in the measured structure from which it began. The calculation leaves out thermal and zero-point expansion.", "In our tests on crystals of molecules, so narrow a gap in r²SCAN+rVV10 was typically 25 to 40% narrower than HSE06's, which may itself be too narrow."]}, "run_times": {"this_property": ["r²SCAN single point, 2 runs (48 atoms): 19 s (24 k-points) and 23 s (90 k-points) on 16 vCPUs (Intel Xeon).", "r²SCAN single point with band energies, 3 runs (48 atoms, 24 k-points): from 19 s (bands at 30 k-points) to 29 s (bands at 108 k-points) on 16 vCPUs (Intel Xeon), summing to 72 s.", "r²SCAN+SOC single point with band energies (48 atoms, 24 k-points, with a search for the band edges over many further k-points): 61 s on 16 vCPUs (Intel Xeon).", "Together these used 47 vCPU-minutes."]}}